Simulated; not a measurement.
{"formula": "MgS", "space_group": "Pm-3n", "property": "band gap", "method": {"name": "HSE06, without phonons or spin–orbit coupling, but for the values that name the coupling", "program": "dft", "known_error": "In our tests on crystals other than halides to which it gave 4 to 6 eV, HSE06 missed 14 measured band gaps by 0.4 eV on average, nearly always too narrow, and 28 edges of absorption by as much, either way."}, "structure": {"cell": {"a": 6.928}, "sites": [["Mg", "6c", 0.25, 0, 0.5], ["S", "6d", 0.25, 0.5, 0]], "relaxed_in": "r²SCAN+rVV10", "starting_structure": "a calculated one from the Alexandria database"}, "values": {"band_gap_eV": 4.09, "gap_type": "direct", "valence_top_at": "Γ", "conduction_bottom_at": "Γ", "least_direct_gap_eV": 4.09, "band_gap_with_spin_orbit_eV": 4.08}, "ground_state": {"method": "r²SCAN+rVV10", "program": "dft", "energy_above_hull_meV_per_atom": 173, "band_gap_eV": 3.43, "magnetic_order": "none"}, "notes_on_the_results": {"notes": ["The gap with spin–orbit coupling is HSE06's, less the 0.01 eV that the coupling takes from the gap in r²SCAN on this structure.", "The remaining notes are on the crystal's structure and ground state.", "The crystal lies 173 meV per atom above another structure of this formula, a measured one (COD 9008672) in space group Fm-3m."]}, "run_times": {"this_property": ["HSE06 single point with band energies (12 atoms, 3×3×3 k-mesh, bands at 2 k-points): 29 s on 16 vCPUs (Intel Xeon).", "r²SCAN single point, 2 runs (12 atoms): 7 s (32 k-points) and 11 s (108 k-points) on 4 vCPUs (Intel Xeon).", "r²SCAN single point with band energies, 3 runs (12 atoms, 32 k-points): from 8 s (bands at 2 k-points) to 13 s (bands at 19 k-points) on 4 vCPUs (Intel Xeon), summing to 30 s.", "r²SCAN+SOC single point with band energies (12 atoms, 32 k-points, with a search for the band edges over many further k-points): 8 s on 16 vCPUs (Intel Xeon).", "Together these used 13 vCPU-minutes.", "Of these, the runs added for a study of the band edges with spin–orbit coupling (methods run: r²SCAN, r²SCAN+SOC) used 5.3 vCPU-minutes.", "A calculation may also rest on runs that weren't added for it."]}}